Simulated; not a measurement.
{"step": "H2O* + Cl* → HCl* + OH*", "face": "C54-TiSi₂(131)", "about": "Part of a network of reactions for the thermal atomic layer deposition of TiSi2 on itself. The slab was cut from the crystal at rev-vdW-DF2's lattice (a = 4.805, b = 8.267, c = 8.541 Å), and is 7.5 Å thick, with its lowest 50% of atoms held and Si and Ti outermost. In rev-vdW-DF2 its surface energy is 10% above that of the lowest face that was tried, (111), at chemical potentials midway between those of the film's equilibria with its two neighbouring solids. In rev-vdW-DF2's tests of this slab with Cl, CO and an adatom, a finer k-mesh than the energies' moved an energy of adsorption by up to 0.01 eV (0.8%), a wider cell (where the site was the same) by 0.008 eV (0.5%), and more held layers by 0.01 eV (0.7%), where the percentages are of those energies' mean size. By rev-vdW-DF2's static energies this ending would take up more Si even at the film's Si-poor limit, so a lone fragment here binds to a face that would probably be partly covered. The film is taken to be this form of the crystal, though it may grow in another, or be amorphous.", "method": "Plane-wave PAW DFT in our DFT code. rev-vdW-DF2 made the structures and vibrations, from starts that learned potentials proposed, and r²SCAN+rVV10, optB88-vdW and RPBE are single points on those structures. optB88-vdW is close kin to rev-vdW-DF2, so their agreement shows little, and RPBE has no dispersion, so it binds large fragments too weakly. A star marks what is adsorbed. Each fragment is alone in its cell on a clean face, where a film that grows is crowded and rough. Energies are electronic, with no zero-point energy unless they say so. The slab is Ti24Si48, with its lowest 36 atoms held, in a cell of 1.11 nm² by 22.5 Å, with a dipole correction. Its k-mesh is 2×2 shifted for structures and 3×3 shifted for energies, which are extrapolated from a Gaussian smearing of 0.2 eV. Each energy had a search for lower electronic states. rev-vdW-DF2's also tested for a magnet, and the other methods have spin only where it found one. Wavenumbers are with the slab held still, so by the reduced mass the stretch of a bond to one of its atoms is too low, by up to about half where that atom is much the lighter. Reactants and products are each at their lowest found, and apart, from runs that aren't among those timed here. Atoms count as bonded within 1.22 times the sum of their covalent radii plus 0.1 Å, and hollows of different stacking aren't told apart.", "search": "The learned potential PET-MAD began 18 scans and 40 guesses with the bonds half made, and refined the lowest, which it also tried at 24 other places. Another learned potential climbed from 32 copies of the lowest tops. DFT tried 1 of the lowest paths, and a lower one may exist. Moves between sites and conformers are taken to be faster than the step. One calculator jumped between all these structures, which is the likely cause of any warning on its trajectory's energy.", "known_errors": ["Against 15 barriers of small molecules on Ru, Rh, Ir and NiAl, derived from measurements (three are those of functionals that match molecular beams, one of them RPBE), the mean absolute error was 0.41 eV (46% of the mean size) in rev-vdW-DF2, 0.50 (55%) in r²SCAN+rVV10, 0.35 (39%) in optB88-vdW and 0.16 (18%) in RPBE. On average rev-vdW-DF2 put the 7 from the gas 0.56 eV (77%) too low, the 5 splittings on the surface 0.29 eV (31%) too low and the 3 recombinations 0.28 eV (22%) too high. In rev-vdW-DF2, 29 differences between them of over 0.2 eV (0.87 on average) were 58% off, and 86% had the right sign. So rev-vdW-DF2 missed our pass mark (0.2 eV and 25%, with differences under 50% off and 85% right in sign). RPBE met it. Trends between faces are barely tested. No measured case had a halogen, a precursor or a large ligand, or was on Mo or a silicide.", "A random 162 steps were searched again on PET-MAD alone, about three times as hard and from another seed. In rev-vdW-DF2 its top was over 0.1 eV lower (about 14% of a typical barrier) in 24, and that much higher in 11. Only 10 of the lower ones were converged saddles that lead to the products, and those were at most 0.5 eV lower.", "As a test of the program alone, VASP made r²SCAN+rVV10 single points on the same structures for 1099 steps of smaller fragments without spin. Its barriers differed from our DFT code's by a mean 0.004 eV (0.6% of their mean size), and by at most 0.03."], "outcome": "The top is a saddle that was converged on DFT's forces, with a negative curvature along its mode. DFT relaxations from its two sides gave the structures before and after it. Those could stop at 0.05 eV/Å, so either may be a shelf and no true minimum.", "top_above_the_reactants_eV": {"rev-vdW-DF2": 1.31, "r²SCAN+rVV10": 1.42, "optB88-vdW": 1.31, "RPBE": 1.31, "range": "0.11 eV, 8% of their mean size (0.11 eV without RPBE)"}, "rates": {"about": "By transition-state theory, at kT/h over the highest in free energy of the top and the two sides, with no tunnelling, diffusion or count of equivalent paths. Where two fragments meet, a constant is per site, and is to be multiplied by both coverages. The adsorbate's atoms vibrate harmonically on a rigid slab, with imaginary modes and those under 50 cm⁻¹ raised to that, which understates the entropy of what is loosely bound.", "°C": [200, 300, 400], "forward": {"rev-vdW-DF2_zero_point_change_to_the_top_eV": -0.16, "rev-vdW-DF2_prefactor_over_the_top_at_300_°C_per_s": "2.2e+12", "log10_rate_constant_per_s": {"rev-vdW-DF2": [0.1, 2.3, 3.8], "r²SCAN+rVV10": [-1.1, 1.3, 2.9], "optB88-vdW": [0.1, 2.3, 3.8], "RPBE": [0.1, 2.3, 3.8], "range": [1.2, 1.0, 0.9], "range_without_RPBE": [1.2, 1.0, 0.9]}}}, "in_rev-vdW-DF2": {"apart": {"H2O*": "O to 1 Ti", "Cl*": "Cl to 1 Ti", "OH*": "O to 1 Ti"}, "along_the_path": {"before": {"eV_against_the_top_on_the_structures_mesh": -0.64, "parting_O1–H3_Å": 0.99, "forming_H3–Cl4_Å": 2.44, "bonded": "O to 1 Ti; Cl to 1 Si and 1 Ti"}, "top": {"eV_against_the_top_on_the_structures_mesh": 0.0, "parting_O1–H3_Å": 1.31, "forming_H3–Cl4_Å": 1.49, "bonded": "O to 1 Ti"}, "after": {"eV_against_the_top_on_the_structures_mesh": -0.05, "parting_O1–H3_Å": 1.68, "forming_H3–Cl4_Å": 1.34, "bonded": "O to 1 Ti"}}, "at_the_top": {"bonds_to_the_slab_Å": {"O1–Ti(s)": [1.94]}, "own_bonds_Å": {"O1–H2": 0.97, "H3–Cl4": 1.49}, "bader_charge_e": -0.69, "bader_charges_e": {"O1": -1.17, "H2": 0.58, "H3": 0.48, "Cl4": -0.59}, "work_function_eV": {"clean": 4.38, "with_it": 4.83}, "d_band_centre_of_the_bonded_atoms_when_clean_eV": 0.95, "largest_move_of_a_slab_atom_Å": 0.16, "wavenumbers_cm-1": "370i 24 78 115 117 193 384 602 783 874 1217 3703", "structure_Å": "O1 0.00 0.00 1.99; H2 0.52 -0.40 2.71; H3 -0.57 1.10 2.39; Cl4 -1.25 2.40 2.70; Ti(s) 0.10 -0.36 0.09"}}, "notes": ["HCl* has no energy, as it relaxed to Cl* + H*."], "doubts": ["Some of these results are doubtful; see the notes after them."], "notes_on_the_results": {"doubts": ["No minimum was found for HCl on this face, so the barrier leaves out the products. With HCl as a gas they lie 1.62 eV above the reactants in rev-vdW-DF2, and 0.31 eV above this top, so freeing it takes at least that much more."]}, "run_times": ["a search for a fragment's poses with the learned potential PET-MAD (75 atoms): 190 s on 16 vCPUs (Intel Xeon).", "a search for a step's saddles with the learned potential PET-MAD (76 atoms): 887 s on 16 vCPUs (Intel Xeon).", "rev-vdW-DF2 search for a saddle and its ends in our DFT code, with the learned potential PET-MAD choosing the steps, 2 runs (76 atoms): 483 to 1,017 s each on 16 vCPUs (AMD EPYC, Intel Xeon).", "rev-vdW-DF2 relaxation of a slab in our DFT code (72 atoms): 31 s on 16 vCPUs (AMD EPYC).", "rev-vdW-DF2 single point on a slab in our DFT code, with a search for lower electronic states, 3 runs (72 to 76 atoms): 17 to 180 s each on 16 vCPUs (AMD EPYC, Intel Xeon).", "r²SCAN+rVV10 single point on a slab in our DFT code, with a search for lower electronic states, 2 runs (72 to 76 atoms): 97 to 145 s each on 16 vCPUs (AMD EPYC).", "optB88-vdW single point on a slab in our DFT code, with a search for lower electronic states, 2 runs (72 to 76 atoms): 28 to 41 s each on 16 vCPUs (AMD EPYC).", "RPBE single point on a slab in our DFT code, with a search for lower electronic states, 2 runs (72 to 76 atoms): 25 to 38 s each on 16 vCPUs (AMD EPYC, Intel Xeon).", "searches for saddles and their ends with a learned potential, and not DFT (76 atoms): 35 s on one shared H100.", "rev-vdW-DF2 force constants of an adsorbate by finite differences in our DFT code (76 atoms): 267 s on 16 vCPUs (AMD EPYC)."]}